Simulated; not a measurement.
{"material": "amorphous SiO₂/largely crystalline HfO₂ with an oxide layer of 75% Dy and 25% La", "family": "dipole layers between amorphous silica and largely crystalline hafnia", "design": {"dopant": "La", "codopant": "Dy", "share": 75}, "added_cations_1e14_per_cm2": {"Dy": 5.44, "La": 1.81}, "method": "Learned potentials made this structure. NEP89 quenched the two films, and PET-MAD relaxed them, and then, with every mass set to 25 u, melted the middle of the stack at 5000 K, held it at 3200 K for 4.5 ps, cooled it to 1400 K in 9 ps and then to 100 K, and relaxed it. r²SCAN in our DFT code at 500 eV (PAW, Γ point, dipole correction) then relaxed it for up to 12 steps, towards 0.12 eV/Å. Atoms tagged 0 stayed where the potentials put them, and those tagged 2 moved as one body. The undoped stacks' and crystalline oxides' values were calculated beforehand in our DFT code, with the same PAW files. A threshold shift is the vacuum step of a blank, which is the same stack with a layer of HfO₂, less this stack's. The learned potential is poor for open 4f shells, so it melted Y in place of Dy, and only the DFT relaxation tells the two apart. There Dy is trivalent, with its 4f electrons held in the core, so their levels are left out of the gap.", "check_against_measurements": "This method missed its check: for six elements, differences between mean shifts were 0.32 V off, where 0.25 was allowed and predicting no change gives 0.44. That supports a large change's direction, and not its size. The other quantities are unchecked. Measured with Dy alone, in other stacks: about −0.25 V from a 1 nm cap, of which an unknown share reached the interface (Van Elshocht et al., Journal of Vacuum Science and Technology B 27, 209, 2009).", "limits": "There is no silicon channel, gate metal or fixed charge, and the layer was put at the interface by hand. The potentials have no explicit long-range electrostatics. PET-MAD's energies favour large dipoles more than r²SCAN's do, so it probably exaggerates differences between layers. The slab's free faces can set its gap. The melt's height is fixed by an assumed volume for each oxide, which the added thickness mostly repeats.", "note": "This is one small glass. Its step scatters from glass to glass by 0.6 to 1.2 V, depending on the layer, so only the mean of many is a prediction. A state's shares are as our DFT code divides it among the atoms, and another division would give other shares.", "caution": "Some of these results are doubtful; see the notes after them.", "zero_of_the_shifts": "The blank only adds HfO₂ to HfO₂, which should shift nothing, yet its vacuum step lies 0.26 ± 0.05 V from that of the stack with no layer, for an unknown cause. So the zero of these shifts is unsure by about that much, and those from the blank were mostly more negative than the measured ones.", "threshold_shift_of_all_cells_V": {"mean": -0.403, "standard_error": 0.076, "cells": 128, "mean_from_the_stack_with_no_layer": -0.138}, "r2SCAN": {"vacuum_step_hafnia_less_silica_eV": -2.877, "slab_gap_eV": 3.109, "highest_filled_state_shares": {"Si": 0.03, "O": 0.94, "Hf": 0.0, "Dy": 0.0, "La": 0.02}, "lowest_empty_state_shares": {"Si": 0.0, "O": 0.39, "Hf": 0.6, "Dy": 0.0, "La": 0.0}, "threshold_shift_V": 0.855, "largest_force_left_eV_per_angstrom": 0.552, "dopants": {"Dy": {"effective_coordination_number": 5.21, "oxygen_bond_angstrom": 2.258, "share_of_its_oxygens_on_Si": 0.31, "share_of_its_oxygens_on_Hf": 0.69}, "La": {"effective_coordination_number": 4.19, "oxygen_bond_angstrom": 2.324, "share_of_its_oxygens_on_Si": 0.4, "share_of_its_oxygens_on_Hf": 0.5}}, "Si_O_Si_bridges": 43, "oxygens_on_one_Si": 10, "O_O_bonds": 0}, "structure_from_the_learned_potentials": {"cell_angstrom": [10.5, 10.5, 30.0], "elements": "Si O Si O Si O Si Si O O O Si O Si O O O Si O O O O Si O Si O O O O Si O O O O O O Si Si Si Si Si O O O O O Si O O O O O O O O O Si O O O Si Si O O O Si O Si O O Si Si O O Hf Hf O O Hf O Hf O O O O Hf Hf O Hf O Hf O O Hf O O O O O Hf O Hf O O O O Hf O O O O Hf O O Hf O O Hf Hf O O Hf O Hf Hf O Hf O O O Hf O O O Hf O O O O O O Hf Hf O Dy La Dy O O Dy O O La O Dy Dy Dy O O O O O O O", "tags": "01010000111111011111110110011001001011101000011110000010000101001101001012122112212112211222111221112121111122121111221112221212122122122212122211111111111111111111", "positions_angstrom": [[3.743, 9.258, 7.561], [5.049, 4.569, 10.723], [0.996, 9.025, 6.72], [5.05, 10.474, 14.405], [5.669, 6.847, 7.727], [3.729, 0.395, 7.775], [1.188, 6.043, 6.4], [9.689, 3.949, 6.169], [0.753, 7.437, 15.659], [6.511, 8.598, 13.226], [1.291, 2.945, 12.131], [8.744, 1.082, 9.661], [2.707, 7.642, 11.338], [0.869, 6.443, 14.369], [6.398, 7.084, 9.152], [6.085, 6.182, 12.434], [6.872, 0.792, 12.712], [6.29, 7.694, 11.878], [0.06, 4.262, 10.078], [3.129, 10.19, 11.123], [2.548, 6.003, 14.48], [2.639, 3.783, 10.005], [3.985, 4.706, 6.522], [4.286, 2.277, 11.472], [3.448, 4.632, 14.603], [5.349, 4.508, 5.596], [6.988, 3.467, 7.429], [8.476, 2.021, 10.97], [7.606, 9.923, 15.012], [10.188, 5.199, 8.834], [9.614, 4.097, 7.796], [0.692, 7.474, 13.114], [8.946, 6.193, 9.119], [3.477, 3.138, 6.76], [1.416, 5.56, 11.649], [4.702, 2.614, 8.842], [5.635, 4.63, 12.233], [10.12, 8.997, 9.503], [4.174, 3.261, 10.234], [4.295, 1.884, 7.457], [1.386, 4.078, 10.992], [2.595, 9.152, 6.412], [4.532, 5.652, 7.772], [8.241, 4.316, 5.463], [0.747, 9.041, 8.33], [2.549, 3.288, 14.817], [1.214, 7.162, 11.61], [8.69, 8.585, 8.796], [0.186, 7.878, 10.563], [8.18, 1.117, 6.425], [0.695, 7.567, 6.053], [9.844, 1.242, 8.435], [0.072, 10.287, 6.231], [0.232, 5.026, 5.582], [5.102, 8.39, 11.03], [2.716, 5.594, 5.996], [6.854, 4.629, 6.278], [5.634, 1.477, 6.645], [7.288, 1.22, 8.836], [4.524, 4.429, 13.444], [9.772, 1.103, 6.783], [7.75, 2.18, 12.441], [5.046, 8.304, 7.224], [3.22, 8.6, 8.954], [7.734, 7.688, 11.115], [7.938, 7.361, 9.538], [6.85, 6.189, 6.788], [3.56, 8.771, 10.568], [0.929, 5.877, 8.011], [10.278, 2.436, 5.985], [6.546, 10.135, 13.789], [7.044, 1.832, 7.34], [3.077, 8.913, 16.185], [3.012, 3.128, 22.524], [2.793, 3.121, 16.959], [1.763, 6.619, 24.11], [5.866, 4.874, 24.534], [4.038, 4.753, 16.172], [2.596, 10.009, 20.352], [0.617, 4.87, 24.537], [1.764, 3.122, 24.11], [4.124, 1.465, 20.893], [8.262, 3.121, 22.524], [1.112, 9.964, 18.612], [9.507, 4.882, 20.945], [9.675, 8.37, 23.006], [7.014, 3.122, 24.111], [4.111, 8.314, 20.817], [0.216, 1.356, 18.949], [0.619, 8.37, 24.531], [4.426, 8.374, 23.006], [5.541, 10.123, 22.721], [4.046, 4.874, 20.864], [2.92, 3.144, 20.374], [1.607, 2.884, 18.622], [0.619, 1.372, 24.533], [8.26, 6.625, 22.524], [1.452, 4.745, 17.009], [9.564, 1.41, 20.888], [5.21, 8.382, 19.005], [3.06, 4.875, 24.482], [8.167, 6.386, 20.379], [0.289, 6.618, 22.721], [1.19, 0.776, 14.24], [6.381, 9.792, 19.773], [1.616, 4.867, 20.242], [8.067, 10.391, 20.495], [9.107, 8.41, 20.572], [0.291, 3.122, 22.72], [3.01, 10.121, 22.523], [5.776, 8.637, 17.027], [9.676, 4.87, 23.007], [10.409, 1.26, 16.843], [7.065, 1.705, 20.316], [4.572, 10.244, 16.35], [8.993, 0.158, 18.796], [8.311, 1.375, 24.482], [1.762, 10.12, 24.107], [10.367, 8.307, 18.86], [6.14, 0.978, 17.097], [3.93, 10.05, 18.735], [9.676, 1.372, 23.006], [5.868, 1.372, 24.536], [7.012, 6.623, 24.109], [8.394, 3.189, 20.449], [3.061, 8.372, 24.481], [2.749, 6.617, 20.357], [3.06, 1.374, 24.476], [6.651, 7.068, 19.317], [8.308, 4.873, 24.479], [4.426, 4.873, 23.007], [7.118, 4.625, 19.961], [8.311, 8.373, 24.482], [8.26, 10.124, 22.525], [0.376, 4.859, 18.676], [5.54, 3.122, 22.722], [3.011, 6.622, 22.524], [5.869, 8.375, 24.533], [6.802, 3.524, 12.436], [0.287, 10.121, 22.72], [3.94, 6.738, 18.627], [4.428, 1.372, 23.005], [7.014, 10.122, 24.111], [5.54, 6.624, 22.719], [8.324, 0.508, 16.738], [5.779, 5.102, 18.062], [0.287, 2.89, 14.053], [0.047, 5.088, 14.336], [1.504, 8.324, 20.588], [1.206, 10.105, 15.966], [4.137, 3.141, 18.576], [9.279, 8.777, 17.15], [3.106, 1.073, 12.841], [9.542, 10.288, 10.335], [7.647, 7.757, 16.05], [5.361, 1.272, 19.124], [2.596, 6.797, 16.715], [1.655, 1.279, 20.461], [3.081, 1.158, 16.538], [9.393, 6.364, 18.788], [9.544, 3.204, 18.785], [7.033, 5.863, 16.508], [8.78, 2.295, 13.66], [1.324, 6.879, 18.569]]}, "structure_after_r2SCAN": {"cell_angstrom": [10.5, 10.5, 30.0], "elements": "Si O Si O Si O Si Si O O O Si O Si O O O Si O O O O Si O Si O O O O Si O O O O O O Si Si Si Si Si O O O O O Si O O O O O O O O O Si O O O Si Si O O O Si O Si O O Si Si O O Hf Hf O O Hf O Hf O O O O Hf Hf O Hf O Hf O O Hf O O O O O Hf O Hf O O O O Hf O O O O Hf O O Hf O O Hf Hf O O Hf O Hf Hf O Hf O O O Hf O O O Hf O O O O O O Hf Hf O Dy La Dy O O Dy O O La O Dy Dy Dy O O O O O O O", "tags": "01010000111111011111110110011001001011101000011110000010000101001101001012122112212112211222111221112121111122121111221112221212122122122212122211111111111111111111", "positions_angstrom": [[3.743, 9.258, 7.561], [5.199, 4.671, 10.569], [0.996, 9.025, 6.72], [5.042, 10.7, 14.21], [5.669, 6.847, 7.727], [3.729, 0.395, 7.775], [1.188, 6.043, 6.4], [9.689, 3.949, 6.169], [0.78, 7.727, 15.52], [6.512, 8.776, 13.113], [1.32, 3.147, 12.143], [8.745, 1.122, 9.664], [2.608, 8.056, 11.489], [0.817, 6.663, 14.294], [6.398, 7.084, 9.152], [6.214, 6.299, 12.33], [6.928, 0.919, 12.598], [6.353, 7.816, 11.802], [0.1, 4.33, 10.107], [3.393, 10.438, 10.888], [2.541, 6.361, 14.241], [2.711, 3.875, 9.992], [3.985, 4.706, 6.522], [4.382, 2.504, 11.518], [3.46, 5.004, 14.341], [5.349, 4.508, 5.596], [6.988, 3.467, 7.429], [8.578, 2.1, 10.99], [7.613, 10.193, 14.92], [10.188, 5.199, 8.834], [9.614, 4.097, 7.796], [0.5, 7.571, 12.998], [8.946, 6.193, 9.119], [3.477, 3.138, 6.76], [1.59, 5.754, 11.516], [4.702, 2.614, 8.842], [5.729, 4.773, 12.095], [10.077, 9.03, 9.447], [4.257, 3.375, 10.194], [4.295, 1.884, 7.457], [1.466, 4.234, 10.964], [2.595, 9.152, 6.412], [4.532, 5.652, 7.772], [8.241, 4.316, 5.463], [0.747, 9.041, 8.33], [2.537, 3.7, 14.648], [1.189, 7.322, 11.559], [8.684, 8.597, 8.693], [0.138, 7.901, 10.478], [8.18, 1.117, 6.425], [0.695, 7.567, 6.053], [9.844, 1.242, 8.435], [0.072, 10.287, 6.231], [0.232, 5.026, 5.582], [5.106, 8.401, 10.963], [2.716, 5.594, 5.996], [6.854, 4.629, 6.278], [5.634, 1.477, 6.645], [7.288, 1.22, 8.836], [4.533, 4.686, 13.229], [9.772, 1.103, 6.783], [7.792, 2.303, 12.432], [5.046, 8.304, 7.224], [3.22, 8.6, 8.954], [7.782, 7.838, 11.03], [7.947, 7.389, 9.481], [6.85, 6.189, 6.788], [3.607, 8.903, 10.523], [0.929, 5.877, 8.011], [10.278, 2.436, 5.985], [6.541, 10.286, 13.67], [7.044, 1.832, 7.34], [3.0, 9.435, 15.986], [3.033, 3.8, 22.196], [2.838, 3.65, 16.724], [1.785, 7.292, 23.782], [5.888, 5.547, 24.206], [4.118, 5.206, 15.878], [2.635, 10.737, 20.043], [0.638, 5.543, 24.208], [1.785, 3.795, 23.782], [4.128, 2.052, 20.565], [8.283, 3.794, 22.196], [1.132, 10.674, 18.374], [9.544, 5.557, 20.619], [9.696, 9.042, 22.678], [7.035, 3.795, 23.782], [4.168, 8.928, 20.536], [0.176, 2.026, 18.54], [0.64, 9.043, 24.202], [4.447, 9.047, 22.678], [5.562, 10.796, 22.392], [4.092, 5.53, 20.564], [2.928, 3.751, 20.066], [1.604, 3.524, 18.353], [0.64, 2.045, 24.205], [8.282, 7.298, 22.195], [1.587, 5.35, 16.774], [9.595, 2.079, 20.535], [5.268, 8.994, 18.775], [3.081, 5.548, 24.154], [8.239, 7.061, 20.035], [0.311, 7.291, 22.392], [1.142, 0.975, 14.076], [6.412, 10.426, 19.56], [1.659, 5.478, 19.982], [8.152, 11.079, 20.078], [9.185, 9.111, 20.228], [0.313, 3.795, 22.392], [3.031, 10.794, 22.194], [5.735, 9.227, 16.815], [9.698, 5.543, 22.679], [10.492, 2.008, 16.428], [7.072, 2.392, 20.033], [4.509, 10.769, 16.151], [8.805, 1.085, 18.274], [8.332, 2.048, 24.154], [1.784, 10.793, 23.779], [10.62, 8.871, 18.674], [6.135, 1.616, 16.72], [3.993, 10.648, 18.449], [9.698, 2.045, 22.678], [5.889, 2.045, 24.207], [7.033, 7.296, 23.781], [8.405, 3.865, 20.119], [3.082, 9.045, 24.152], [2.849, 7.206, 20.052], [3.081, 2.047, 24.147], [6.901, 7.815, 18.758], [8.329, 5.546, 24.15], [4.447, 5.546, 22.679], [7.152, 5.355, 19.682], [8.332, 9.046, 24.154], [8.281, 10.796, 22.196], [0.461, 5.48, 18.372], [5.561, 3.795, 22.393], [3.032, 7.295, 22.195], [5.89, 9.048, 24.205], [6.891, 3.671, 12.393], [0.309, 10.794, 22.392], [4.082, 7.304, 18.363], [4.449, 2.045, 22.676], [7.035, 10.795, 23.783], [5.561, 7.297, 22.391], [8.258, 1.418, 16.066], [5.823, 5.658, 17.724], [0.31, 3.078, 14.08], [0.074, 5.267, 14.327], [1.578, 8.992, 20.286], [1.029, 10.387, 15.84], [4.177, 3.731, 18.333], [9.676, 9.471, 16.975], [3.03, 1.217, 12.644], [9.496, 10.298, 10.32], [7.804, 8.376, 16.378], [5.425, 1.874, 18.793], [2.747, 7.286, 16.402], [1.651, 1.963, 20.161], [3.116, 1.706, 16.386], [9.499, 7.032, 18.464], [9.547, 3.91, 18.453], [7.164, 6.424, 16.294], [8.67, 2.398, 13.84], [1.505, 7.444, 18.326]]}, "notes_on_the_results": {"known_limit": "Where our DFT code holds a lanthanide's 4f shell in the core, it uses pslibrary's PAW files with an added f projector. That projector was set by agreement with VASP, so a repeat in VASP isn't wholly independent. "}, "run_times": ["melt and quench of 2 cells with the learned potential PET-MAD, 64 runs (164 atoms): 2,496 to 7,906 s each on 4 vCPUs (AMD EPYC, Intel Xeon).", "r²SCAN relaxation in our DFT code, 128 runs (164 atoms): 144 to 1,318 s each on 16 vCPUs (AMD EPYC, Intel Xeon).", "HSE06 single point in our DFT code, 4 runs (164 atoms): 440 to 667 s each on 16 vCPUs (AMD EPYC)."]}